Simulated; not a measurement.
{"formula": "CuAuGa2O4", "space_group": "P-6m2", "property": "refractive index and optical absorption", "method": {"name": "r²SCAN by independent particles, moved to HSE06's gap, without excitons, local fields, phonons or spin–orbit coupling", "program": "dft", "known_error": "In our tests on 54 crystals with direct gaps over 1.2 eV, it missed the refractive index measured below the gap by 3% on average, while Abbe numbers were about a quarter too high, and absorption near the edge was often only half the measured."}, "notes": ["If p, d or f levels of Au form a band edge, spin–orbit coupling mixes them, which can brighten a weak or forbidden transition, though not one that parity forbids, and can shrink the spread between polarisations.", "The onsets share the error of HSE06's gap. In our tests on 80 compounds of Cu or Ag, HSE06 missed the measured gap by 0.35 eV on average, and was usually too narrow.", "The remaining notes are on the crystal's structure and ground state.", "r²SCAN binds monovalent Cu in oxides too weakly against divalent Cu and the metal, by about 0.1 eV for each Cu atom in our test against measurement. So it makes Cu₂O unstable against CuO and Cu, though the real one is stable.", "r²SCAN puts Cu's and Ag's filled d levels too high, so such a compound's gap is typically 0.8 to 1.5 eV too narrow, and can close."], "caution": "Some of these results are doubtful; see the notes after them.", "values": {"refractive_index_at_long_wavelengths": 2.37, "electronic_permittivity": 5.63, "refractive_index_at_589_nm": 2.51, "refractive_index_at_589_nm_by_polarisation": {"across c": 2.65, "along c": 2.22}, "birefringence_at_long_wavelengths": 0.318, "birefringence_at_589_nm": 0.432, "abbe_number": null, "onset_of_direct_absorption_at_1_per_μm_eV": 3.43, "onset_above_band_gap_eV": 1.95, "onset_of_direct_absorption_at_10_per_μm_eV": 3.5, "direct_absorption_at_589_nm_per_μm": 0, "efficiency_of_an_ideal_solar_cell_0.5_μm_thick_by_direct_absorption_percent": 0.7}, "structure": {"cell": {"a": 2.986, "c": 11.879}, "sites": [["Cu", "1a", 0, 0, 0], ["Au", "1d", "1/3", "2/3", 0.5], ["Ga", "2i", "2/3", "1/3", 0.2402], ["O", "2g", 0, 0, 0.1556], ["O", "2h", "1/3", "2/3", 0.3236]], "relaxed_in": "r²SCAN", "starting_structure": "a calculated one from the Open Quantum Materials Database"}, "ground_state": {"method": "r²SCAN", "program": "dft", "energy_above_hull_meV_per_atom": 77, "magnetic_order": "none"}, "notes_on_the_results": {"notes": ["Every transition is moved up by 1.09 eV, which makes the least direct gap 2.90 eV, as in HSE06. The band gap in HSE06 is 1.49 eV, and without phonons nothing is absorbed between the two.", "The transition across r²SCAN's least direct gap, at Γ, is forbidden or nearly so: its Kane energy 2|p|²/m is under 0.01 eV. The first transition at that point whose mean Kane energy is 1 eV or more lies 2.31 eV higher.", "Direct absorption that is under 1 per μm, but can still matter in a thick piece, begins at the least direct gap of 2.90 eV.", "Some polarisation reaches 1 per μm at 3.43 eV, and at 3.77 eV all of them do, a spread of 0.34 eV. By axis, it is first reached at 3.43 eV across c and 3.77 eV along c.", "Up to 10 eV, the mean ε₂, smoothed by 0.1 eV, has peaks of 8.6 at 4.6 eV, 8.0 at 5.2 eV and 4.1 at 7.2 eV.", "The mean index rises by 0.1254 from 656 to 486 nm, for an Abbe number of 12.1, which doesn't count, since with phonons the crystal would absorb some of that light across its indirect gap.", "Sunlight (AM1.5G) offers 29.4 mA/cm² above the band gap of 1.49 eV, of which a film 500 nm thick on a mirror, with no reflection at its front, absorbs 0.7 by direct transitions. With only the radiative loss of a perfect absorber with that gap, a film's efficiency would be 0.7%. With so indirect a gap a real film also absorbs with a phonon's help, as silicon does, and could be far more efficient.", "Spin–orbit coupling, which is left out, narrows the least direct gap by 0.29 eV, and may move the onsets by as much."]}, "run_times": {"this_property": ["HSE06 single point with band energies (8 atoms, 243 k-points, bands at 4 k-points): 27 s on 16 vCPUs (AMD EPYC).", "r²SCAN single point with independent-particle optics (8 atoms, 432 k-points, 66 bands, k·p interpolation between the k-points): 44 s on 4 vCPUs (AMD EPYC).", "r²SCAN single point with independent-particle optics (8 atoms, 432 k-points, 1 k-point for the optics, 12 empty bands): 17 s on 4 vCPUs (AMD EPYC).", "Together these used 11 vCPU-minutes."]}}